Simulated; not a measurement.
{"formula": "Pd5GeSi", "space_group": "P4/mmm", "property": "optical response and colour of a metal", "method": {"name": "r²SCAN", "program": "dft", "known_error": "In our tests on 21 metals, its reflectance near 633 nm missed the measured one by 4 percentage points in the median, but by 19 to 28 in copper, TiN and AuAl₂, and in an earlier test by 38 in VN."}, "notes": ["The spectrum is that of independent particles, without local fields or spin–orbit coupling. The free electrons' damping isn't calculated, but taken as 0.1 eV. The transitions between bands are smeared by 0.1 eV, and their lifetimes, which would smooth peaks and dips, are left out.", "A reflectance is a flat surface's at normal incidence, and the colour is that of its mirror reflection in daylight. They and ε are means over polarisations. The film is free-standing and has that mean ε, and the sunlight is AM1.5G. The sphere is far smaller than the wavelength, and a value for a range is a mean over photon energy.", "The lowest plasmon is taken as the first energy at which ε₁ rises through zero with an ε₂ under 2, or under 5 if that zero is sharp. The strongest peak of energy loss can lie far higher. Over 8 eV ε₁ often grazes zero, so the plasmon can be many eV wide, and another zero could have counted. Its energy hasn't been tested against measurement."], "values": {"unscreened_plasma_energy_of_free_electrons_eV": 3.39, "polarisation_of_plasmon_and_onset": "none, as they are those of the mean ε", "lowest_plasmon_eV": 15.93, "interband_onset_eV": null, "reflectance_percent": {"450 nm": 60, "550 nm": 60, "633 nm": 66, "650 nm": 67}, "permittivity_at_633_nm": {"ε1": -11, "ε2": 24}, "interband_ε2": {"0.5 eV": 12, "0.75 eV": 43, "1 eV": 71, "1.25 eV": 55, "1.5 eV": 45, "2 eV": 23, "3 eV": 12, "5 eV": 6.3}, "plasmonic_quality_−ε1/ε2_at_633_nm": 0.45, "colour_CIELAB": {"L*": 83, "a*": 2, "b*": 2, "C*": 3}, "sunlight_absorbed_by_an_opaque_piece_percent": 35, "daylight_through_a_10_nm_film_percent": 21, "width_of_hyperbolic_range_eV": 0.0, "absorption_of_a_small_sphere_in_water_um2_per_um3": {"400 to 700 nm": 15, "700 to 1350 nm": 2.9}, "mean_interband_ε2_from_800_to_2500_nm": 50}, "structure": {"cell": {"a": 3.919, "c": 6.816}, "sites": [["Pd", "1a", 0, 0, 0], ["Pd", "4i", 0, 0.5, 0.2892], ["Ge", "1c", 0.5, 0.5, 0], ["Si", "1b", 0, 0, 0.5]], "relaxed_in": "r²SCAN", "starting_structure": "a guess, made by putting other elements into another crystal's structure, and relaxing or resizing it with learned potentials"}, "ground_state": {"method": "r²SCAN", "program": "dft", "energy_above_hull_meV_per_atom": 54, "magnetic_order": "none"}, "notes_on_the_results": {"notes": ["The free electrons' plasma energy is 3.39 eV (3.3 across c and 3.5 along c). The mean ε₁ first rises through zero at 0.43 eV, but with an ε₂ of 24 that is too damped to count as a plasmon. The lowest zero that is sharp, or has little loss, is the plasmon at 15.93 eV.", "Up to 8 eV, the mean ε₂ of the transitions between bands has a local peak of 72 at 1.0 eV. It is already over 1 at 0.3 eV, the lowest energy that is looked at, so no onset is given. A clear window, in which it stays under 1 just above the plasmon, is looked for only where the plasmon lies under 5 eV.", "The absorption of a small sphere of it in water has no strong, clear peak between 0.5 and 5 eV, but rises to 70 μm² per μm³ by 5 eV. The sphere's plasmon needs ε₁ near −3.5 and a small ε₂.", "From 5.20 eV to 6.18 eV, ε₁ is negative for one polarisation and positive for another, and that is the widest of several such stretches. But to count as hyperbolic it has to be larger in size than ε₂ in both, and no such range is 0.05 eV wide. Within that stretch it comes nearest at 5.36 eV, where ε is −0.72 + 5.8i across c and 0.58 + 5.5i along c."]}, "run_times": {"this_property": ["r²SCAN single point with independent-particle optics (7 atoms, 576 k-points, 114 bands, k·p interpolation between the k-points): 72 s on 4 vCPUs (AMD EPYC)."]}}